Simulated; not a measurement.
{"formula": "Sb2S3", "space_group": "Pnma", "property": "the bulk modulus, at the volume where the RPA's energy is least", "method": {"name": "the RPA on the bulk modulus, starting from the crystal as relaxed in r²SCAN+rVV10", "program": "VASP 6.6.1; our DFT code", "by_quantity": ["bulk modulus: RPA; Reuss's bound; only a stand-in for this quantity"], "in_general": "Exact exchange plus correlation in the random-phase approximation (RPA), on r²SCAN's orbitals, at five volumes, without vibrations. The ground state's own method gives the curve's shape. Against measurements listed by Goldzak et al. (2022) and Levämäki et al. (2014), it missed on average by 2% for seven simple insulators, 4% for ten nonmagnetic transition metals and 7% for five soft metals. r²SCAN missed by 3, 8 and 6%. VASP gives the exchange and correlation energies, or our DFT code for a soft metal, and in a check the other repeats them. Our own scripts choose the cells, combine and extrapolate the runs, and fit the curve.", "caveats": ["The error is judged from the energies' scatter and their changes with the settings, and from the error of the volume, on which a modulus depends steeply. It leaves out the RPA's own error."]}, "notes": ["The error is judged from the energies' scatter and their changes with the settings, and from the error of the volume, on which a modulus depends steeply. It leaves out the RPA's own error. The calculations went as far as 16 k-points."], "values": {"bulk_modulus_by_the_RPA_in_GPa": "26 (Reuss's bound; only a stand-in for this quantity)"}, "structure": {"cell": {"a": 11.479, "b": 3.842, "c": 11.214}, "sites": [["Sb", "4c", 0.0289, 0.25, 0.1732], ["Sb", "4c", 0.3526, 0.25, 0.965], ["S", "4c", 0.0496, 0.25, 0.6223], ["S", "4c", 0.2046, 0.25, 0.3091], ["S", "4c", 0.376, 0.25, 0.5608]], "relaxed_in": "r²SCAN+rVV10", "starting_structure": "a measured one from the Crystallography Open Database"}, "notes_on_the_results": {"notes": ["VASP calculated the energy by the RPA, with exact exchange, on r²SCAN's orbitals, at 20.24, 22.37, 24.73, 27.33 and 30.20 Å³ per atom. The cell's shape changes as it does under a slight pressure in r²SCAN+rVV10. At each volume, r²SCAN+rVV10 relaxed the atoms.", "Bulk modulus by the RPA: 26 ± 4 GPa, at zero pressure and without vibrations. That is at 24.53 Å³ per atom, where its energy is least.", "From the same cells r²SCAN+rVV10 gives 25 GPa, at its own 24.73 Å³ per atom. The two methods' own moduli differ by no more than the error, so this doesn't settle which is the larger.", "Both methods' values here are for a cell whose shape is free, which is Reuss's bound. This crystal yields unevenly, so in r²SCAN+rVV10 Hill's mean, which a ground state's stiffness gives, is about 15% higher. That difference comes from the definition, and not from the method.", "At those volumes the RPA's energy lies 109, 19, 0, 18 and 53 meV per atom above the lowest of them, and r²SCAN+rVV10's figures are 119, 24, 0, 16 and 49.", "r²SCAN+rVV10's curve is scaled and tilted to fit the RPA's energies, which scatter about it by 0.9 meV per atom. The symmetry is kept, so nothing here tests whether the crystal is stable."], "on_the_method": {"uncertainty_of_the_calculation": {"bulk modulus": "3.7 GPa"}}}, "run_times": {"this_calculation": ["Our DFT code, r²SCAN+rVV10 relaxation in a fixed cell, 8 runs (20 atoms, 90 k-points): from 47 s (5 steps) to 2.1 min (8 steps) on 16 vCPUs, summing to 12 min."]}}